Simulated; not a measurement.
{"formula": "Ba4O3F2", "space_group": "C2/m", "property": "large polarons", "method": {"name": "r²SCAN, by Fröhlich's model and Feynman's solution of it, from the band masses, the Born charges and the vibrations at Γ", "program": "dft", "known_error": "In our tests on six simple semiconductors and halides, the electrons' coupling lay within 20% of the value that follows from measurements in five (listed by Devreese, arXiv:cond-mat/0004497) and was half of it in CuCl (whose measured phonon we took from memory), and holes, edges of d or f bands and compounds of Pb, Bi or Po weren't tested."}, "notes": ["Masses are in electron masses, at the polar phonons' energy from each band edge, and α is the Fröhlich coupling. The model leaves out short-range forces, which can trap a carrier whatever its α.", "Here k is in the reciprocal vectors of the cell that is given.", "The remaining notes are on the crystal's structure and ground state.", "The gap in r²SCAN is typically 20 to 30% too narrow, by our tests."], "caution": "Some of these results are doubtful; see the notes after them.", "values": {"electron_frohlich_coupling": null, "electron_polaron_binding_meV": null, "electron_polaron_mass_m_e": null, "hole_frohlich_coupling": 12.3, "hole_polaron_binding_meV": null, "hole_polaron_mass_m_e": null, "mean_longitudinal_polar_phonon_meV": 44}, "structure": {"cell": {"a": 13.149, "b": 3.882, "c": 9.948, "beta": 123.81}, "sites": [["Ba", "4i", 0.2326, 0, 0.2945], ["Ba", "4i", 0.4108, 0, 0.1117], ["O", "2a", 0, 0, 0], ["O", "4i", 0.2096, 0, 0.8254], ["F", "4i", 0.3627, 0, 0.6178]], "relaxed_in": "r²SCAN", "starting_structure": "a calculated one from the Alexandria database"}, "ground_state": {"method": "r²SCAN", "program": "dft", "energy_above_hull_meV_per_atom": 60, "magnetic_order": "none"}, "notes_on_the_results": {"notes": ["ε∞ is 3.02 and ε₀ is 18.1, and 1/ε∞ − 1/ε₀, as a mean over directions, is 0.274. The longitudinal polar modes that screen most lie between 39 and 51 meV.", "Electrons, at Γ: the conductivity mass is 0.57, and α uses ⟨√m⟩² = 0.61. Summed over the polar modes, α is 3.82, and with a mean phonon of 44 meV the length √(ħ/2mω) is 12.0 Å. The polaron is bound by 176 meV, and its mass is 1.4. None of these numbers for the electrons counts as a value, since in r²SCAN another valley at the zone-boundary point k = (1, 0, 0), or a flat stretch of the band, lies within 0.05 eV of their edge, and the model leaves that out.", "Holes, at the zone-boundary point k = (0.5, 0.5, −0.5): the conductivity mass is 5.2, and α uses ⟨√m⟩² = 6.3. Summed over the polar modes, α is 12.31, and with a mean phonon of 43 meV the length √(ħ/2mω) is 3.7 Å. The polaron is bound by 821 meV, and its mass is 3500. With the band's anisotropy, the coupling adds to the polaron's mass, to first order, as α = 18.15 would in a round band. By direction and band, the masses run from about 1.8 to 73 or more, so one mass stands for them only roughly. The polaron's binding and mass count as no value, since so strongly coupled a carrier may well trap itself and hop, which a large polaron's model doesn't describe. Many carriers would lie further from the edge than the band was followed, so the conductivity mass and the polaron's mass are rough.", "Each band within 0.12 eV of an edge is calculated out to 0.4 Å⁻¹ from it, and interpolated smoothly between the calculated directions. The conductivity mass is from the carriers' mean squared speed in those bands, by Boltzmann's weights. Their kT is set to two fifths of the phonons' energy, so that a parabolic band's current would be carried at that energy.", "For the coupling and the range of masses, a band is taken as a parabola in each direction, which understates α and the polaron's mass where it flattens further out. Where it doesn't reach the phonons' energy, the parabola is fitted where it comes nearest to that, and is rough. In the coupling, a split-off band counts by its Boltzmann factor at 300 K, or is left out if it's over 0.04 eV away and flat in some direction. A polaron's mass is the conductivity mass times the factor that Feynman's whole solution gives for the ellipsoid that best fits its band."]}, "run_times": {"this_property": ["r²SCAN DFPT Γ-point phonons, permittivity and Born charges with their ground state (9 atoms, 48 k-points, further k-points of its own for the field's response): 20 s on 16 vCPUs (Intel Xeon).", "r²SCAN single point with band energies, 3 runs (9 atoms, 48 k-points): from 10 s (bands at 5 k-points) to 24 s (bands at 105 k-points) on 4 vCPUs (Intel Xeon), summing to 44 s.", "r²SCAN single point with band energies (9 atoms, 48 k-points, bands at 189 k-points): 9 s on 16 vCPUs (Intel Xeon).", "Together these used 11 vCPU-minutes."]}}